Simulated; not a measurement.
{"formula": "Hf3Zr2Sn2", "space_group": "C2/m", "property": "Bader charges", "method": {"name": "r²SCAN, with Bader's analysis of the density", "program": "our DFT code", "known_error": "In our tests on over 100 crystals, our DFT code's and VASP's mean charges of an element differed by 0.01 e in the median, and by about 0.3 e at most, in perchlorates, where our DFT code's match a calculation with all the electrons."}, "notes": ["Sites are numbered by element in the order of the structure's list, and are given only where an element's atoms differ by 0.05 e or more.", "A Bader charge is not an oxidation state: in a salt it's usually smaller, and in an alloy it also counts how the atoms share the space.", "Our own script averages the atoms' charges, and gives any maximum of the density on a bond between two like atoms of a non-metal or metalloid to those atoms.", "Electrons between the atoms, as in an electride, count as an atom's unless the density has a maximum there.", "The values leave out spin–orbit coupling."], "values": {"mean_charges_e": {"Hf": 0.41, "Zr": 0.79, "Sn": -1.4}, "charges_of_unlike_sites_e": {"Hf1": 0.52, "Hf2": 0.35}, "mean_basin_volumes_Å3": {"Hf": 20.1, "Zr": 18.9, "Sn": 28.5}}, "structure": {"cell": {"a": 10.434, "b": 4.06, "c": 7.345, "beta": 95.48}, "sites": [["Hf", "2a", 0, 0, 0], ["Hf", "4i", 0.2865, 0, 0.8623], ["Zr", "4i", 0.1389, 0, 0.427], ["Sn", "4i", 0.4217, 0, 0.2724]], "relaxed_in": "r²SCAN", "starting_structure": "a calculated one from the Alexandria database"}, "ground_state": {"method": "r²SCAN", "program": "our DFT code", "energy_above_hull_meV_per_atom": 94, "magnetic_order": "none"}, "run_times": {"this_property": ["Our DFT code, r²SCAN single point with Bader charges (7 atoms, 576 k-points): 29 s on 16 vCPUs (Intel Xeon)."]}}